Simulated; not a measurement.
{"formula": "SrPt2Al3", "space_group": "C2/m", "property": "relaxed structure and formation energy", "method": {"name": "r²SCAN", "program": "our DFT code", "known_error": "On alloys and other crystals with few anions or none in our tests, it missed measured formation enthalpies by 0.05 eV per atom and volumes by 1.5% on average. Its competing phases and elements may have used any of our builds. Put on one zero, their energies agreed within 0.13 meV per atom in nine of ten, but about one magnetic run in fifty ended in another state."}, "notes": ["A learned potential took the relaxation's first steps, and DFT finished it. No distortion of lower symmetry was looked for, except any that an order of spins or orbitals brings, so the crystal may be unstable against one.", "The values with spin–orbit coupling rest on a further run, with no atom moved. All the others leave it out. In our tests on six compounds, our DFT code and VASP differed by 0.01 eV per atom on average in the coupling's effect on the formation energy.", "The hull is built from a list of measured and predicted phases of these elements, in the same method. Most of those were relaxed by a learned potential and then loosely by DFT, which in a few left the potential's cell as it was.", "In our tests the cohesive energies of 22 transition metals missed by 0.4 eV per atom on average, and a compound carries its elements' errors in proportion.", "The states at the Fermi level are averaged over about 0.1 eV.", "A label such as Pt1 counts that element's sites, in the structure's order.", "The formation energy is relative to fcc Sr (ferromagnetic in r²SCAN, unlike the real metal; the moments lower that metal by about 8 meV per Sr atom), fcc Pt and fcc Al."], "values": {"formation_energy_eV_per_atom": -0.956, "energy_above_hull_meV_per_atom": 51, "cohesive_energy_eV_per_atom": 4.94, "band_gap_eV": 0.0, "states_at_fermi_level_per_eV_per_atom": 0.42, "unenhanced_sommerfeld_coefficient_mJ_per_K2_per_mol_of_atoms": 0.99, "density_g_per_cm3": 7.71, "volume_Å3_per_atom": 20.06, "magnetic_order": "none", "formation_energy_with_spin_orbit_eV_per_atom": -0.945, "band_gap_with_spin_orbit_eV": 0.0, "states_at_fermi_level_with_spin_orbit_per_eV_per_atom": 0.42, "dimensions_of_bonding": 3, "is_polar": false, "nearest_neighbours_Å": {"Pt–Al": 2.41, "Sr–Pt": 3.21}, "neighbours": {"Sr": "7 Pt at 3.21 to 3.86 Å and 8 Al at 3.27 to 3.84 Å", "Pt1": "7 Al at 2.47 to 2.84 Å and 3 Sr (2 at 3.59 and 1 at 3.86 Å)", "Pt2": "4 Al (1 at 2.41, 2 at 2.54 and 1 at 2.56 Å), 1 Pt at 2.76 Å and 4 Sr (2 at 3.21 and 2 at 3.33 Å)", "Al1": "4 Pt (1 at 2.50, 2 at 2.54 and 1 at 2.84 Å), 5 Al (2 at 2.80, 1 at 2.83 and 2 at 3.04 Å) and 2 Sr at 3.43 and 3.46 Å", "Al2": "4 Pt (2 at 2.56 and 2 at 2.67 Å), 5 Al (1 at 2.77, 2 at 2.92 and 2 at 3.04 Å) and 2 Sr at 3.55 Å", "Al3": "3 Pt (1 at 2.41 and 2 at 2.47 Å), 3 Al (1 at 2.77 and 2 at 2.80 Å) and 3 Sr (1 at 3.27 and 2 at 3.58 Å) [2 more Al at 3.53 Å]"}, "lowest_mixture_of_other_formulas": [{"formula": "Sr4Pt9Al13", "space_group": "P-6m2", "share_of_atoms": 0.867, "formation_energy_eV_per_atom": -1.025, "structure_is_by_analogy": true}, {"formula": "SrPtAl2", "space_group": "Cmcm", "share_of_atoms": 0.133, "formation_energy_eV_per_atom": -0.888, "structure_is_by_analogy": true}], "energy_above_that_mixture_meV_per_atom": 51}, "structure": {"cell": {"a": 14.794, "b": 4.249, "c": 8.272, "beta": 112.18}, "sites": [["Sr", "4i", 0.1501, 0, 0.0793], ["Pt", "4i", 0.166, 0, 0.6244], ["Pt", "4i", 0.4844, 0, 0.8245], ["Al", "4i", 0.0192, 0, 0.3451], ["Al", "4i", 0.3225, 0, 0.5617], ["Al", "4i", 0.3871, 0, 0.288]], "relaxed_in": "r²SCAN", "before_relaxation": {"source": "a calculated one from the Alexandria database", "space_group": "C2/m", "cell": {"a": 14.95, "b": 4.288, "c": 8.267, "beta": 112.75}, "sites": [["Sr", "4i", 0.1503, 0, 0.08], ["Pt", "4i", 0.1676, 0, 0.6262], ["Pt", "4i", 0.4846, 0, 0.8234], ["Al", "4i", 0.0191, 0, 0.345], ["Al", "4i", 0.3217, 0, 0.5606], ["Al", "4i", 0.3875, 0, 0.2901]]}}, "notes_on_the_results": {"notes": ["Another structure of this formula, one from Alexandria in space group C2/m too but with its atoms arranged differently, lies 8 meV per atom below the crystal. That structure has a formation energy of −0.964 eV per atom and 19.1 Å³ per atom, and is listed with 18 atoms in its primitive cell. On its own mesh of k-points, that structure's gap is zero in r²SCAN.", "No lower state came from starting with parallel spins."]}, "run_times": {"relaxation_and_ground_state": ["The learned potential PET-MAD, first guess at the structure, which DFT may not use (12 atoms): 11 s on 4 vCPUs (AMD EPYC).", "Our DFT code, r²SCAN single point, 2 runs (12 atoms): 18 s (144 k-points, light settings) and 25 s (48 k-points, spin-polarised) on 4 vCPUs (Intel Xeon).", "Our DFT code, r²SCAN single point, 3 runs (12 atoms): from 6 s (144 k-points, spin-polarised, light settings) to 14 s (432 k-points) on 16 vCPUs, summing to 31 s.", "Our DFT code, r²SCAN relaxation, 2 runs (12 atoms): 13 s (200 k-points, 5 steps) and 31 s (432 k-points, 6 steps) on 16 vCPUs (Intel Xeon).", "Our DFT code, r²SCAN single point with band energies (12 atoms, 200 k-points, bands at 239 k-points): 15 s on 16 vCPUs (Intel Xeon).", "Our DFT code, r²SCAN single point with density of states (12 atoms, 108 k-points, 864-point k-mesh for the density of states): 13 s on 16 vCPUs (Intel Xeon).", "Our DFT code, r²SCAN+SOC single point with density of states (12 atoms, 108 k-points, 864-point k-mesh for the density of states): 55 s on 16 vCPUs (Intel Xeon).", "Together these used 46 vCPU-minutes."]}}